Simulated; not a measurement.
{"step": "Rh(hfac)* + H* → Rh* + Hhfac*", "abbreviations": {"Hhfac": "hexafluoroacetylacetone (enol), C5H2O2F6", "hfac": "hexafluoroacetylacetonate, C5HO2F6"}, "face": "Rh(111)", "about": "Part of a network of reactions for the thermal atomic layer deposition of Rh on itself. The slab was cut from the crystal at rev-vdW-DF2's lattice (a = 3.811 Å), and is 6.6 Å thick, with its lowest 50% of atoms held. In rev-vdW-DF2's tests of this slab with Cl, CO and an adatom, a finer k-mesh than the energies' moved an energy of adsorption by up to 0.01 eV (0.6%), a wider cell (where the site was the same) by 0.04 eV (2.1%), and more held layers by 0.06 eV (3.0%), where the percentages are of those energies' mean size. The clean slab has no moment in rev-vdW-DF2, but r²SCAN+rVV10 has a magnetic state that is 3 meV an atom lower, which isn't used.", "method": "Plane-wave PAW DFT in our DFT code. rev-vdW-DF2 made the structures and vibrations, from starts that learned potentials proposed, and r²SCAN+rVV10, optB88-vdW and RPBE are single points on those structures. optB88-vdW is close kin to rev-vdW-DF2, so their agreement shows little, and RPBE has no dispersion, so it binds large fragments too weakly. A star marks what is adsorbed. Each fragment is alone in its cell on a clean face, where a film that grows is crowded and rough. Energies are electronic, with no zero-point energy unless they say so. The slab is Rh100, with its lowest 50 atoms held, in a cell of 1.57 nm² by 25 Å, with a dipole correction. Its k-mesh is 2×2 shifted for structures and 3×3 for energies, which are extrapolated from a Gaussian smearing of 0.2 eV. Each energy had a search for lower electronic states. rev-vdW-DF2's also tested for a magnet, and the other methods have spin only where it found one. Wavenumbers are with the slab held still, so by the reduced mass the stretch of a bond to one of its atoms is too low, by up to about half where that atom is much the lighter. Reactants and products are each at their lowest found, and apart, from runs that aren't among those timed here. Atoms count as bonded within 1.22 times the sum of their covalent radii plus 0.1 Å, and hollows of different stacking aren't told apart.", "search": "The learned potential PET-MAD began 64 scans, and refined the lowest. Another learned potential climbed from 32 copies of the lowest tops. DFT tried 3 of the lowest paths, and a lower one may exist. Moves between sites and conformers are taken to be faster than the step. One calculator jumped between all these structures, which is the likely cause of any warning on its trajectory's energy.", "known_errors": ["Against 15 barriers of small molecules on Ru, Rh, Ir and NiAl, derived from measurements (three are those of functionals that match molecular beams, one of them RPBE), the mean absolute error was 0.41 eV (46% of the mean size) in rev-vdW-DF2, 0.50 (55%) in r²SCAN+rVV10, 0.35 (39%) in optB88-vdW and 0.16 (18%) in RPBE. On average rev-vdW-DF2 put the 7 from the gas 0.56 eV (77%) too low, the 5 splittings on the surface 0.29 eV (31%) too low and the 3 recombinations 0.28 eV (22%) too high. In rev-vdW-DF2, 29 differences between them of over 0.2 eV (0.87 on average) were 58% off, and 86% had the right sign. So rev-vdW-DF2 missed our pass mark (0.2 eV and 25%, with differences under 50% off and 85% right in sign). RPBE met it. Trends between faces are barely tested. No measured case had a halogen, a precursor or a large ligand, or was on Mo or a silicide.", "In all 26 whole reactions that were checked against tabulated enthalpies (of metal halides, carbonyls and RuO₄), all four methods put the way from the gaseous precursor to the film too far uphill, by a mean 1.6 to 1.9 eV a molecule (47% to 57% of the mean size). Their spread doesn't show this error, and how it's shared among the steps is unknown.", "A random 162 steps were searched again on PET-MAD alone, about three times as hard and from another seed. In rev-vdW-DF2 its top was over 0.1 eV lower (about 14% of a typical barrier) in 24, and that much higher in 11. Only 10 of the lower ones were converged saddles that lead to the products, and those were at most 0.5 eV lower.", "As a test of the program alone, VASP made r²SCAN+rVV10 single points on the same structures for 1099 steps of smaller fragments without spin. Its barriers differed from our DFT code's by a mean 0.004 eV (0.6% of their mean size), and by at most 0.03."], "outcome": "The top is a saddle that was converged on DFT's forces, with a negative curvature along its mode. DFT relaxations from its two sides gave the structures before and after it. Those could stop at 0.05 eV/Å, so either may be a shelf and no true minimum. It's the highest point of a path of several stages, not all of which DFT followed.", "top_above_the_reactants_eV": {"rev-vdW-DF2": 0.92, "r²SCAN+rVV10": 0.99, "optB88-vdW": 0.92, "RPBE": 1.12, "range": "0.20 eV, 20% of their mean size (0.07 eV without RPBE)"}, "reaction_energy_eV": {"rev-vdW-DF2": 0.16, "r²SCAN+rVV10": 0.17, "optB88-vdW": 0.2, "RPBE": 0.22, "range": "0.06 eV, 32% of their mean size (0.04 eV without RPBE)", "signs": "agree"}, "rates": {"about": "By transition-state theory, at kT/h over the highest in free energy of the top and the two sides, with no tunnelling, diffusion or count of equivalent paths. Where two fragments meet, a constant is per site, and is to be multiplied by both coverages. The adsorbate's atoms vibrate harmonically on a rigid slab, with imaginary modes and those under 50 cm⁻¹ raised to that, which understates the entropy of what is loosely bound.", "°C": [200, 300, 400], "forward": {"rev-vdW-DF2_zero_point_change_to_the_top_eV": -0.05, "rev-vdW-DF2_prefactor_over_the_top_at_300_°C_per_s": "2.5e+12", "log10_rate_constant_per_s": {"rev-vdW-DF2": [3.1, 4.8, 6.0], "r²SCAN+rVV10": [2.4, 4.2, 5.5], "optB88-vdW": [3.1, 4.8, 5.9], "RPBE": [1.0, 3.0, 4.4], "range": [2.1, 1.8, 1.6], "range_without_RPBE": [0.7, 0.6, 0.5]}}, "backward": {"rev-vdW-DF2_zero_point_change_to_the_top_eV": -0.2, "rev-vdW-DF2_prefactor_over_the_top_at_300_°C_per_s": "7.8e+12", "log10_rate_constant_per_s": {"rev-vdW-DF2": [6.9, 8.0, 8.8], "r²SCAN+rVV10": [6.2, 7.5, 8.3], "optB88-vdW": [7.3, 8.3, 9.1], "RPBE": [5.3, 6.7, 7.7], "range": [2.0, 1.6, 1.4], "range_without_RPBE": [1.1, 0.8, 0.8]}}}, "in_rev-vdW-DF2": {"apart": {"Rh(hfac)*": "Rh to 3 Rh; O to 2 Rh; C to 1 Rh (×2)", "H*": "H to 3 Rh", "Rh*": "Rh to 3 Rh", "Hhfac*": "O to 1 Rh; C to 1 Rh (×3)"}, "along_the_path": {"before": {"eV_against_the_top_on_the_structures_mesh": -0.73, "parting_Rh1–O2_Å": 2.15, "forming_O7–H16_Å": 3.67, "bonded": "Rh to 3 Rh; O to 1 Rh; C to 1 Rh (×2); H to 3 Rh"}, "top": {"eV_against_the_top_on_the_structures_mesh": 0.0, "parting_Rh1–O2_Å": 2.11, "forming_O7–H16_Å": 1.47, "bonded": "Rh to 3 Rh; O to 1 Rh; C to 1 Rh (×3); H to 1 Rh"}, "after": {"eV_against_the_top_on_the_structures_mesh": -0.63, "parting_Rh1–O2_Å": 2.13, "forming_O7–H16_Å": 0.98, "bonded": "Rh to 3 Rh; O to 1 Rh; C to 1 Rh (×3)"}}, "at_the_top": {"bonds_to_the_slab_Å": {"Rh1–Rh(s)": [2.35, 2.58, 2.77], "O2–Rh(s)": [2.27], "C3–Rh(s)": [2.17], "C4–Rh(s)": [2.21], "C6–Rh(s)": [2.23], "H16–Rh(s)": [1.68]}, "own_bonds_Å": {"Rh1–O2": 2.11, "O2–C3": 1.35, "C3–C4": 1.45, "C4–C6": 1.47, "Rh1–O7": 2.13, "C6–O7": 1.37, "C6–C8": 1.54, "C8–F9": 1.35, "C8–F10": 1.36, "C8–F11": 1.36, "C3–C12": 1.54, "C12–F13": 1.35, "C12–F14": 1.35, "C12–F15": 1.36}, "bader_charge_e": -0.45, "bader_charges_e": {"Rh1": 0.48, "O2": -0.97, "C3": 0.55, "C4": -0.08, "C6": 0.53, "O7": -0.95, "C8": 1.74, "F9": -0.64, "F10": -0.64, "F11": -0.61, "C12": 1.75, "F13": -0.61, "F14": -0.64, "F15": -0.64}, "work_function_eV": {"clean": 5.42, "with_it": 5.61}, "d_band_centre_of_the_bonded_atoms_when_clean_eV": -1.77, "largest_move_of_a_slab_atom_Å": 0.22, "wavenumbers_cm-1": "764i 45 52 60 65 68 80 84 107 146 160 179 188 200 236 264 298 343 371 382 409 462 464 481 506 547 560 600 619 642 653 714 764 781 879 945 989 1043 1060 1072 1091 1093 1156 1196 1215 1264 1394 3048", "structure_Å": "Rh1 0.00 0.00 1.93; O2 1.94 0.79 2.21; C3 2.99 -0.06 2.24; C4 2.96 -1.51 2.22; H5 3.89 -1.97 2.57; C6 1.80 -2.41 2.29; O7 0.56 -1.94 2.60; C8 2.07 -3.65 3.18; F9 1.10 -4.59 3.04; F10 3.26 -4.24 2.92; F11 2.09 -3.28 4.49; C12 4.11 0.54 3.11; F13 3.70 0.58 4.39; F14 5.26 -0.18 3.06; F15 4.42 1.81 2.75; H16 -0.30 -2.59 1.60; Rh(s) -1.96 -0.71 0.10; Rh(s) 0.73 -0.74 -0.18; Rh(s) -0.63 1.67 0.08; Rh(s) 2.07 1.61 0.10; Rh(s) 3.45 -0.70 0.22; Rh(s) 2.05 -3.02 0.16; Rh(s) -0.65 -3.07 0.03"}}, "notes": ["Whatever has over nine atoms other than H is in a wider cell than the rest. Each energy is taken against its own cell's clean slab."], "run_times": ["a search for a fragment's poses with the learned potential PET-MAD (115 atoms): 892 s on 16 vCPUs (AMD EPYC).", "a search for a step's saddles with the learned potential PET-MAD (116 atoms): 4,355 s on 16 vCPUs (Intel Xeon).", "rev-vdW-DF2 search for a saddle and its ends in our DFT code, with the learned potential PET-MAD choosing the steps, 2 runs (116 atoms): 4,980 to 6,742 s each on 16 vCPUs (AMD EPYC, Intel Xeon).", "rev-vdW-DF2 relaxation of a slab in our DFT code (100 atoms): 59 s on 16 vCPUs (AMD EPYC).", "rev-vdW-DF2 single point on a slab in our DFT code, with a search for lower electronic states, 2 runs (100 atoms): 37 to 712 s each on 16 vCPUs (AMD EPYC).", "r²SCAN+rVV10 single point on a slab in our DFT code, with a search for lower electronic states, 2 runs (100 to 116 atoms): 352 to 1,235 s each on 16 vCPUs (AMD EPYC, Intel Xeon).", "optB88-vdW single point on a slab in our DFT code, with a search for lower electronic states, 2 runs (100 to 116 atoms): 75 to 225 s each on 16 vCPUs (AMD EPYC).", "RPBE single point on a slab in our DFT code, with a search for lower electronic states, 2 runs (100 to 116 atoms): 57 to 210 s each on 16 vCPUs (AMD EPYC, Intel Xeon).", "searches for saddles and their ends with a learned potential, and not DFT (116 atoms): 27 s on one shared H100.", "a run of our DFT code that needed more memory (116 atoms): 1,084 s on 16 vCPUs (Intel Xeon).", "rev-vdW-DF2 single point on a slab in our DFT code, with a search for lower electronic states (116 atoms): 598 s on 32 vCPUs (Intel Xeon).", "rev-vdW-DF2 force constants of an adsorbate by finite differences in our DFT code, 3 runs (116 atoms): 1,229 to 3,747 s each on 16 vCPUs (Intel Xeon)."]}